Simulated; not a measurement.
{"formula": "CoSeO3·H2O", "space_group": "P2_1/c", "property": "magnetic ground state among collinear orders", "method": {"name": "r²SCAN+U+rVV10 (U = 2.3 eV on Co)", "program": "dft", "known_error": "On oxides and halides with a U in our tests, it told rightly whether a magnet has a net moment or is an antiferromagnet in 158 of 184, missed measured ordered moments by 0.3 μB on average, and gave an order to 10 of 11 that really have none. Its competing phases and elements may have used one too. Put on one zero, their energies agreed within 0.13 meV per atom in nine of ten, but about one magnetic run in fifty ended in another state."}, "notes": ["The moments are spins alone, and a site's is that within a sphere whose radius is about 0.4 of its atom's shortest bond.", "In our tests on oxides, the gap in r²SCAN with a U missed measured ones by 0.5 eV on average, and was about as often too wide as too narrow."], "caution": "Some of these results are doubtful; see the notes after them.", "values": {"magnetic_order": "antiferromagnetic", "kind_of_order_is_decided_in_this_method": true, "net_moment_μB_per_formula_unit": 0.0, "site_moments_μB": {"Co": [2.6, -2.6]}, "list_of_orders": [{"order": "the ground state's order (spins opposed in all of the Co–Co pairs at 3.68 Å, all at 3.77 Å and all at 6.31 Å)", "energy_meV_per_magnetic_atom": -8.3}, {"order": "spins opposed in all of the Co–Co pairs at 3.68 Å, all at 3.77 Å and none at 6.31 Å", "energy_meV_per_magnetic_atom": -8.2}, {"order": "spins opposed in half of the Co–Co pairs at 3.68 Å, half at 3.77 Å and none at 6.31 Å", "energy_meV_per_magnetic_atom": -6.7}, {"order": "spins opposed in none of the Co–Co pairs at 3.68 Å, all at 3.77 Å and all at 6.31 Å", "energy_meV_per_magnetic_atom": -6.5}, {"order": "parallel spins", "energy_meV_per_magnetic_atom": 0}]}, "structure": {"cell": {"a": 4.77, "b": 12.782, "c": 7.307, "beta": 129.36}, "sites": [["Co", "4e", 0.2038, 0.2318, 0.3835], ["H", "4e", 0.2611, 0.6104, 0.9577], ["H", "4e", 0.4477, 0.6277, 0.2238], ["Se", "4e", 0.3801, 0.5979, 0.6141], ["O", "4e", 0.047, 0.6295, 0.6205], ["O", "4e", 0.2556, 0.1737, 0.6633], ["O", "4e", 0.2988, 0.674, 0.3864], ["O", "4e", 0.5026, 0.1113, 0.3845]], "relaxed_in": "r²SCAN+U+rVV10 (U = 2.3 eV on Co)", "starting_structure": "a calculated one from the Materials Project"}, "ground_state": {"method": "r²SCAN+U+rVV10", "program": "dft", "energy_above_hull_meV_per_atom": 8}, "notes_on_the_results": {"notes": ["By their coarse meshes of k-points, the list's energies can be several meV off.", "Spins are opposed in all of the Co–Co pairs at 3.68 Å and in all at 3.77 Å. The spins form (001) layers 1.3 to 1.5 Å apart, two up and two down.", "This is the lowest state found from 14 collinear starts. The list's distances and energies, per Co, are from rougher runs with fewer k-points, on the structure relaxed from parallel spins. With the two compared states relaxed and with the full k-points, this state lies 8.5 meV per Co below parallel spins. The list leaves out further states, from −6.5 up.", "The electrons with a U may settle in several states, and this is the lowest that a search found in this cell."]}}